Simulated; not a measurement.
{"formula": "MgZn2Ga8", "space_group": "C2/m", "property": "optical response and colour of a metal", "method": {"name": "r²SCAN", "program": "dft", "known_error": "In our tests on 21 metals, its reflectance near 633 nm missed the measured one by 4 percentage points in the median, but by 19 to 28 in copper, TiN and AuAl₂, and in an earlier test by 38 in VN."}, "notes": ["The spectrum is that of independent particles, without local fields or spin–orbit coupling. The free electrons' damping isn't calculated, but taken as 0.1 eV. The transitions between bands are smeared by 0.1 eV, and their lifetimes, which would smooth peaks and dips, are left out.", "A reflectance is a flat surface's at normal incidence, and the colour is that of its mirror reflection in daylight. They and ε are means over polarisations. The film is free-standing and has that mean ε, and the sunlight is AM1.5G. The sphere is far smaller than the wavelength, and a value for a range is a mean over photon energy.", "The lowest plasmon is taken as the first energy at which ε₁ rises through zero with an ε₂ under 2, or under 5 if that zero is sharp. The strongest peak of energy loss can lie far higher. Over 8 eV ε₁ often grazes zero, so the plasmon can be many eV wide, and another zero could have counted. Its energy hasn't been tested against measurement."], "structure": {"cell": {"a": 15.042, "b": 3.881, "c": 6.699, "beta": 102.98}, "sites": [["Mg", "2a", 0, 0, 0], ["Zn", "4i", 0.2801, 0, 0.3892], ["Ga", "4i", 0.0992, 0, 0.421], ["Ga", "4i", 0.1774, 0, 0.8792], ["Ga", "4i", 0.3487, 0, 0.8319], ["Ga", "4i", 0.4518, 0, 0.2999]], "relaxed_in": "r²SCAN", "starting_structure": "a calculated one from the Alexandria database"}, "values": {"unscreened_plasma_energy_of_free_electrons_eV": 8.71, "least_unscreened_plasma_energy_over_polarisations_eV": 8.26, "polarisation_of_plasmon_and_onset": "none, as they are those of the mean ε", "lowest_plasmon_eV": 13.61, "interband_onset_eV": null, "reflectance_percent": {"450 nm": 89, "550 nm": 89, "633 nm": 88, "650 nm": 88}, "permittivity_at_633_nm": {"ε1": -48, "ε2": 26}, "interband_ε2": {"0.5 eV": 246, "0.75 eV": 156, "1 eV": 91, "1.25 eV": 63, "1.5 eV": 43, "2 eV": 24, "3 eV": 7.2, "5 eV": 1.5}, "plasmonic_quality_−ε1/ε2_at_633_nm": 1.9, "colour_CIELAB": {"L*": 95, "a*": 0, "b*": 0, "C*": 1}, "sunlight_absorbed_by_an_opaque_piece_percent": 11, "daylight_through_a_10_nm_film_percent": 9, "width_of_hyperbolic_range_eV": 0.0, "absorption_of_a_small_sphere_in_water_um2_per_um3": {"400 to 700 nm": 3.2, "700 to 1350 nm": 0.86}, "mean_interband_ε2_from_800_to_2500_nm": 109}, "ground_state": {"method": "r²SCAN", "program": "dft", "energy_above_hull_meV_per_atom": 110, "magnetic_order": "none"}, "notes_on_the_results": {"notes": ["The free electrons' plasma energy is 8.71 eV (9.1 along b, 8.7 nearly perpendicular to the bc plane and 8.3 at 5° from c). With the transitions between bands, the lowest plasmon lies at 13.61 eV, where the mean ε₁ rises through zero and ε₂, with the free electrons' part, is 0.17.", "The mean ε₂ of the transitions between bands is already over 1 at 0.3 eV, the lowest energy that is looked at, so no onset is given. A clear window, in which it stays under 1 just above the plasmon, is looked for only where the plasmon lies under 5 eV.", "At 633 nm, depending on the polarisation, the reflectance runs from 85 to 90%, a contrast of 6 points by the unrounded values.", "The absorption of a small sphere of it in water has no strong, clear peak between 0.5 and 5 eV, but rises to 33 μm² per μm³ by 5 eV. The sphere's plasmon needs ε₁ near −3.5 and a small ε₂."]}, "run_times": {"this_property": ["r²SCAN single point with independent-particle optics (11 atoms, 336 k-points, 129 bands, k·p interpolation between the k-points): 67 s on 16 vCPUs (AMD EPYC)."]}}